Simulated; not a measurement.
{"formula": "Ba2CaReO6", "space_group": "Fm-3m", "property": "electric field gradients and quadrupole couplings", "method": {"name": "r²SCAN", "program": "dft", "known_error": "In our tests on 74 crystals, none a known magnet or with a U, 83 quadrupole couplings lay typically 10% from the measured ones, but small ones can be far off, and in four salts with nearly degenerate d orbitals Fe's Mössbauer splittings were mostly 1.6 to 3 times too large."}, "notes": ["The gradients are for atoms at rest. Vzz is the tensor's principal value of largest size. A coupling is the size of eQVzz/h, for the isotope's tabulated quadrupole moment Q (Stone, IAEA, INDC(NDS)-0833, 2021).", "Spin–orbit coupling is left out, which can move the gradients at and beside Re. In our tests it moved some heavy elements' by next to nothing, and Bi's in Bi₂Se₃ by over half.", "The gradients are those of the magnetic state, whose order, uneven filling of the orbitals or slight distortion can give a site a gradient or an asymmetry that the structure's symmetry forbids. Where it makes a site's atoms differ, the largest is given. An NQR line leaves out the hyperfine field of that order, which would split it.", "The remaining notes are on the crystal's structure and ground state.", "Without a U, r²SCAN can turn an insulating oxide or halide with moments into a metal.", "The magnetic orders were compared without spin–orbit coupling, which is strong on Re, and can change which is lowest.", "r²SCAN can give a metal moments that are too large, or that the real one lacks, and can choose the wrong order."], "caution": "The crystal's structure or ground state is in some doubt; see the notes after the results.", "structure": {"cell": {"a": 8.373}, "sites": [["Ba", "8c", 0.25, 0.25, 0.25], ["Ca", "4a", 0, 0, 0], ["Re", "4b", 0.5, 0.5, 0.5], ["O", "24e", 0.2712, 0, 0]], "relaxed_in": "r²SCAN", "starting_structure": "a measured one from the Crystallography Open Database"}, "values": {"sites": {"Ba": {"Vzz_1e21_V_per_m2": 0.0}, "Ca": {"Vzz_1e21_V_per_m2": 0.0}, "Re": {"Vzz_1e21_V_per_m2": 0.0}, "O": {"Vzz_1e21_V_per_m2": 1.2, "asymmetry": 0.0, "Vzz_axis": "along ⟨100⟩ (towards a neighbouring Re)", "isotope": "17O", "quadrupole_coupling_size_MHz": 0.744, "highest_NQR_line_MHz": 0.223}}}, "ground_state": {"method": "r²SCAN", "program": "dft", "energy_above_hull_meV_per_atom": 0, "magnetic_order": "ferromagnetic"}, "notes_on_the_results": {"notes": ["Among the atoms of O, Vzz lies along 3 different directions.", "By Löwdin's projections, O's p orbital along the axis of Vzz holds 1.62 electrons, and the two across it 1.66 each on average. These counts move charge from anions to cations, so they compare only between sites with like neighbours, and to about 0.03 electron. In our tests an imbalance of under 0.2 electron followed the gradient poorly.", "The remaining notes are on the crystal's structure and ground state.", "The Re ions lie on a symmetry axis and, by a rough count from the net moment, may have their d level partly filled. Uniform strains that split it led to no clearly lower state, but no run started from a Jahn–Teller distortion that alternates from ion to ion. So r²SCAN could have missed a gap that needs such a distortion, or an order of the orbitals or charges."]}, "run_times": {"this_property": ["r²SCAN single point with electric field gradients, 2 runs (10 atoms, spin-polarised): 21 s (11×11×11 k-mesh) and 23 s (14×14×14 k-mesh) on 16 vCPUs (AMD EPYC).", "r²SCAN single point (10 atoms, 1,024 k-points, spin-polarised): 45 s on 4 vCPUs (AMD EPYC).", "Together these used 15 vCPU-minutes."]}}